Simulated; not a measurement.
{"formula": "Mg3WO6", "space_group": "R-3", "property": "electric field gradients and quadrupole couplings", "method": {"name": "r²SCAN", "program": "dft", "known_error": "In our tests on 74 crystals, 83 quadrupole couplings of various elements lay typically 10% from the measured ones, and within 25% four times in five, though small ones can be far off."}, "notes": ["The gradients are for atoms at rest. Vzz is the tensor's principal value of largest size. A coupling is the size of eQVzz/h, for the isotope's tabulated quadrupole moment Q (Stone, IAEA, INDC(NDS)-0833, 2021). A site's number counts its element's sites in the structure's order.", "Spin–orbit coupling is left out, which can move the gradients at and beside W. In our tests it moved some heavy elements' by next to nothing, and Bi's in Bi₂Se₃ by over half.", "We haven't compared a gradient at W1 and W2 with measurement, so the known error doesn't cover it.", "The remaining notes are on the crystal's structure and ground state.", "In a wide-gap oxide of Ti, V, Nb, Ta, Mo or W, the gap in r²SCAN is typically 0 to 15% below the measured edge of absorption, by our tests.", "With spin–orbit coupling a gap in r²SCAN is usually too narrow, so it needn't be nearer the real one than the gap without."], "values": {"sites": {"Mg": {"Vzz_1e21_V_per_m2": 1.38, "asymmetry": 0.77, "Vzz_axis": "at 89° to its shortest bond (to O)", "isotope": "25Mg", "quadrupole_coupling_size_MHz": 6.65, "highest_NQR_line_MHz": 1.83}, "W1": {"Vzz_1e21_V_per_m2": -9.29, "asymmetry": 0.0}, "W2": {"Vzz_1e21_V_per_m2": 12.9, "asymmetry": 0.0}, "O1": {"Vzz_1e21_V_per_m2": -1.37, "asymmetry": 0.33, "isotope": "17O", "quadrupole_coupling_size_MHz": 0.851, "highest_NQR_line_MHz": 0.25}, "O2": {"Vzz_1e21_V_per_m2": -0.76, "asymmetry": 0.59, "isotope": "17O", "quadrupole_coupling_size_MHz": 0.472, "highest_NQR_line_MHz": 0.134}}}, "structure": {"cell": {"a": 8.62, "c": 10.154}, "sites": [["Mg", "18f", 0.0423, 0.2698, 0.2075], ["W", "3a", 0, 0, 0], ["W", "3b", 0, 0, 0.5], ["O", "18f", 0.0211, 0.1862, 0.8859], ["O", "18f", 0.0248, 0.1978, 0.3974]], "relaxed_in": "r²SCAN", "starting_structure": "a calculated one from the Alexandria database"}, "ground_state": {"method": "r²SCAN", "program": "dft", "energy_above_hull_meV_per_atom": 33, "magnetic_order": "none"}, "run_times": {"this_property": ["r²SCAN single point with electric field gradients (20 atoms, 196 k-points): 6 s on 16 vCPUs (AMD EPYC)."]}}